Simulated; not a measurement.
{"formula": "C8H12CoN2O4S", "space_group": "Pmc2_1", "property": "electric field gradients and quadrupole couplings", "method": {"name": "r²SCAN+rVV10", "program": "dft", "known_error": "In our tests on 74 crystals, none a known magnet or with a U, 83 quadrupole couplings lay typically 10% from the measured ones, but small ones can be far off, and in four salts with nearly degenerate d orbitals Fe's Mössbauer splittings were mostly 1.6 to 3 times too large."}, "notes": ["The gradients are for atoms at rest. Vzz is the tensor's principal value of largest size. A coupling is the size of eQVzz/h, for the isotope's tabulated quadrupole moment Q (Stone, IAEA, INDC(NDS)-0833, 2021). A site's number counts its element's sites in the structure's order.", "The gradients are those of the magnetic state, whose order, uneven filling of the orbitals or slight distortion can give a site a gradient or an asymmetry that the structure's symmetry forbids. Where it makes a site's atoms differ, the largest is given. An NQR line leaves out the hyperfine field of that order, which would split it.", "Our tests had no ²H, and no ¹⁴N in a molecule. Where water or a CH₃, NH₃ or NH₄ group turns, a measured coupling is an average, and can be far smaller.", "The remaining notes are on the crystal's structure and ground state.", "Without a U, the gap in r²SCAN+rVV10 of a compound with moments on an open d shell can be several times too narrow.", "r²SCAN+rVV10 can choose the wrong magnetic order, or give one to a crystal that really has none."], "caution": "Some of these results are doubtful; see the notes after them.", "values": {"sites": {"N": {"Vzz_1e21_V_per_m2": -6.61, "asymmetry": 0.36, "isotope": "14N", "quadrupole_coupling_size_MHz": 3.27, "highest_NQR_line_MHz": 2.74}, "H1": {"Vzz_1e21_V_per_m2": 2.8, "asymmetry": 0.09, "isotope": "2H", "quadrupole_coupling_size_MHz": 0.194, "highest_NQR_line_MHz": 0.149}, "H2": {"Vzz_1e21_V_per_m2": 2.84, "asymmetry": 0.06, "isotope": "2H", "quadrupole_coupling_size_MHz": 0.196, "highest_NQR_line_MHz": 0.15}, "H3": {"Vzz_1e21_V_per_m2": 2.8, "asymmetry": 0.08, "isotope": "2H", "quadrupole_coupling_size_MHz": 0.194, "highest_NQR_line_MHz": 0.149}, "H4": {"Vzz_1e21_V_per_m2": 2.68, "asymmetry": 0.08, "isotope": "2H", "quadrupole_coupling_size_MHz": 0.185, "highest_NQR_line_MHz": 0.143}, "H5": {"Vzz_1e21_V_per_m2": 2.72, "asymmetry": 0.06, "isotope": "2H", "quadrupole_coupling_size_MHz": 0.188, "highest_NQR_line_MHz": 0.144}, "H6": {"Vzz_1e21_V_per_m2": 3.53, "asymmetry": 0.09, "isotope": "2H", "quadrupole_coupling_size_MHz": 0.244, "highest_NQR_line_MHz": 0.188}, "H7": {"Vzz_1e21_V_per_m2": 3.29, "asymmetry": 0.08, "isotope": "2H", "quadrupole_coupling_size_MHz": 0.228, "highest_NQR_line_MHz": 0.175}, "Co": {"Vzz_1e21_V_per_m2": -11.9, "asymmetry": 0.93, "Vzz_axis": "at 85° to its shortest bond (to O)", "isotope": "59Co", "quadrupole_coupling_size_MHz": 121, "highest_NQR_line_MHz": 23.6}, "C1": {"Vzz_1e21_V_per_m2": 2.49, "asymmetry": 0.15}, "C2": {"Vzz_1e21_V_per_m2": 3.03, "asymmetry": 0.09}, "C3": {"Vzz_1e21_V_per_m2": 2.95, "asymmetry": 0.35}, "C4": {"Vzz_1e21_V_per_m2": 2.55, "asymmetry": 0.1}, "C5": {"Vzz_1e21_V_per_m2": 2.57, "asymmetry": 0.37}, "O1": {"Vzz_1e21_V_per_m2": 13.5, "asymmetry": 0.02, "isotope": "17O", "quadrupole_coupling_size_MHz": 8.38, "highest_NQR_line_MHz": 2.51}, "O2": {"Vzz_1e21_V_per_m2": 13.5, "asymmetry": 0.02, "isotope": "17O", "quadrupole_coupling_size_MHz": 8.38, "highest_NQR_line_MHz": 2.51}, "O3": {"Vzz_1e21_V_per_m2": 12.8, "asymmetry": 0.2, "isotope": "17O", "quadrupole_coupling_size_MHz": 7.94, "highest_NQR_line_MHz": 2.36}, "S": {"Vzz_1e21_V_per_m2": 0.75, "asymmetry": 0.05, "isotope": "33S", "quadrupole_coupling_size_MHz": 1.26, "highest_NQR_line_MHz": 0.63}}}, "structure": {"cell": {"a": 10.743, "b": 4.759, "c": 9.691}, "sites": [["N", "4c", 0.3452, 0.045, 0], ["H", "2a", 0, 0.1376, 0.359], ["H", "2a", 0, 0.3933, 0.7125], ["H", "4c", 0.1997, 0.4199, 0.127], ["H", "4c", 0.215, 0.219, 0.4065], ["H", "4c", 0.2448, 0.0963, 0.8196], ["H", "4c", 0.335, 0.0146, 0.6002], ["H", "4c", 0.3685, 0.2528, 0.0042], ["Co", "2b", 0.5, 0.151, 0.4141], ["C", "2a", 0, -0.0292, 0.4356], ["C", "2a", 0, 0.4443, 0.1338], ["C", "4c", 0.1133, 0.131, 0.9839], ["C", "4c", 0.1129, 0.3405, 0.0846], ["C", "4c", 0.2295, 0.0059, 0.9221], ["O", "2b", 0.5, 0.106, 0.7448], ["O", "2b", 0.5, 0.4644, 0.5735], ["O", "4c", 0.3892, 0.4549, 0.2903], ["S", "2b", 0.5, 0.4148, 0.7249]], "relaxed_in": "r²SCAN+rVV10", "starting_structure": "a measured one from the Crystallography Open Database"}, "ground_state": {"method": "r²SCAN+rVV10", "program": "dft", "energy_above_hull_meV_per_atom": 163, "magnetic_order": "ferromagnetic", "kind_of_order_is_decided_in_this_method": false}, "notes_on_the_results": {"notes": ["By Löwdin's projections, Co's d orbitals hold 7.28 electrons, and dxy + dx²−y² − (dxz + dyz)/2 − dz² is −0.50, with z along the axis of Vzz. These counts move charge from anions to cations, so they compare only between sites with like neighbours, and to about 0.03 electron. A positive imbalance makes Vzz more positive, but uneven p orbitals, which aren't counted, often outweigh it.", "Where the asymmetry is near 1, Vzz's sign and axis say little.", "The remaining notes are on the crystal's structure and ground state.", "The magnetic order is undecided, since the lowest states are too close to rank with confidence."]}, "run_times": {"this_property": ["r²SCAN+rVV10 single point with electric field gradients (56 atoms, 84 k-points, spin-polarised): 79 s on 16 vCPUs (AMD EPYC).", "r²SCAN+rVV10 single point (56 atoms, 84 k-points, spin-polarised): 1.8 min on 16 vCPUs (AMD EPYC).", "Together these used 49 vCPU-minutes."]}}